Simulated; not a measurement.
{"material": "amorphous SiO₂/largely crystalline HfO₂ with an oxide layer of 50% Ce and 50% Ga", "family": "dipole layers between amorphous silica and largely crystalline hafnia", "design": {"dopant": "Ce", "codopant": "Ga", "share": 50}, "added_cations_1e14_per_cm2": {"Ce": 3.63, "Ga": 3.63}, "method": "Learned potentials made this structure. NEP89 quenched the two films, and PET-MAD relaxed them, and then, with every mass set to 25 u, melted the middle of the stack at 5000 K, held it at 3200 K for 4.5 ps, cooled it to 1400 K in 9 ps and then to 100 K, and relaxed it. r²SCAN at 500 eV (PAW, Γ point, dipole correction) then relaxed it for up to 12 steps, towards 0.12 eV/Å. Atoms tagged 0 stayed where the potentials put them, and those tagged 2 moved as one body. The undoped stacks' and crystalline oxides' values were calculated beforehand in the DFT code, with the same PAW files. A threshold shift is the vacuum step of a blank, which is the same stack with a layer of HfO₂, less this stack's.", "check_against_measurements": "This method missed its check: for six elements, differences between mean shifts were 0.32 V off, where 0.25 was allowed and predicting no change gives 0.44. That supports a large change's direction, and not its size. The other quantities are unchecked. No measured shift was compared for Ce. No measured shift was compared for Ga.", "limits": "There is no silicon channel, gate metal or fixed charge, and the layer was put at the interface by hand. The potentials have no explicit long-range electrostatics. PET-MAD's energies favour large dipoles more than r²SCAN's do, so it probably exaggerates differences between layers. The slab's free faces can set its gap. The melt's height is fixed by an assumed volume for each oxide, which the added thickness mostly repeats.", "note": "This is one small glass. Its step scatters from glass to glass by 0.6 to 1.2 V, depending on the layer, so only the mean of many is a prediction. A state's shares are as the DFT code divides it among the atoms, and another division would give other shares.", "zero_of_the_shifts": "The blank only adds HfO₂ to HfO₂, which should shift nothing, yet its vacuum step lies 0.26 ± 0.05 V from that of the stack with no layer, for an unknown cause. So the zero of these shifts is unsure by about that much, and those from the blank were mostly more negative than the measured ones. This layer's mean shift is negative from the blank and positive from the stack with no layer, so the calculation doesn't show which way it moves a threshold.", "threshold_shift_of_all_cells_V": {"mean": -0.253, "standard_error": 0.059, "cells": 126, "mean_from_the_stack_with_no_layer": 0.024}, "r2SCAN": {"vacuum_step_hafnia_less_silica_eV": -1.279, "slab_gap_eV": 0.98, "highest_filled_state_shares": {"O": 0.93, "Si": 0.0, "Hf": 0.04, "Ga": 0.01, "Ce": 0.02}, "lowest_empty_state_shares": {"O": 0.04, "Si": 0.0, "Hf": 0.0, "Ga": 0.0, "Ce": 0.96}, "threshold_shift_V": 0.177, "largest_force_left_eV_per_angstrom": 0.904, "dopants": {"Ce": {"effective_coordination_number": 4.24, "oxygen_bond_angstrom": 2.199, "share_of_its_oxygens_on_Si": 0.44, "share_of_its_oxygens_on_Hf": 0.61}, "Ga": {"effective_coordination_number": 4.54, "oxygen_bond_angstrom": 1.919, "share_of_its_oxygens_on_Si": 0.4, "share_of_its_oxygens_on_Hf": 0.53}}, "Si_O_Si_bridges": 42, "oxygens_on_one_Si": 13, "O_O_bonds": 0}, "structure_from_the_learned_potentials": {"cell_angstrom": [10.5, 10.5, 29.0], "elements": "O Si O Si O O Si Si O Si O Si O O O O Si O O O O Si Si O O O Si O O O O O Si O O O O Si O O O O Si O O Si Si Si O O O Si O O Si O O O O O O Si Si O O O O O Si Si Si Si O O O O O Hf O Hf O Hf O O O O Hf O O O Hf O O O Hf Hf O O O O O Hf O O O Hf O O O O O Hf Hf Hf Hf Hf Hf O O Hf O O O O Hf Hf O Hf O O Hf O Hf O O O O Hf Hf Hf O O O O O O Ga Ce O O O O O O O Ce Ga O Ce Ga O Ce Ga O O O", "tags": "1100011110000011101010000110011010101000100101000000110010011111111111001212111211112212122112111112212212221221121221222122121222221111221212111111111111111111111111", "positions_angstrom": [[2.371, 9.771, 13.374], [7.291, 3.757, 10.802], [5.775, 4.204, 5.565], [0.482, 7.724, 6.208], [7.397, 4.171, 7.575], [3.007, 3.568, 9.865], [5.462, 10.087, 11.225], [3.963, 9.819, 13.893], [6.962, 5.203, 10.26], [7.151, 4.893, 6.128], [1.87, 5.605, 8.444], [2.647, 4.184, 8.454], [4.549, 8.046, 6.466], [10.038, 4.964, 7.44], [5.966, 0.96, 11.931], [5.139, 3.065, 14.482], [6.41, 6.624, 9.824], [0.224, 9.252, 5.664], [7.708, 7.572, 9.575], [6.677, 8.81, 7.579], [6.984, 2.645, 9.654], [1.114, 0.074, 6.116], [10.056, 5.0, 5.808], [2.691, 8.866, 8.369], [0.391, 0.531, 7.485], [1.67, 4.975, 11.651], [3.001, 4.03, 11.404], [0.072, 7.45, 7.784], [1.223, 1.496, 5.335], [10.277, 5.579, 9.963], [0.001, 8.894, 13.084], [8.544, 4.627, 5.304], [2.665, 9.538, 9.872], [0.797, 4.043, 5.328], [6.501, 3.297, 12.119], [3.434, 2.932, 5.62], [6.74, 9.82, 10.17], [5.918, 7.465, 7.097], [4.088, 4.281, 7.719], [10.306, 6.548, 5.326], [3.52, 6.977, 13.076], [8.363, 1.619, 7.67], [0.286, 5.98, 8.464], [0.689, 2.958, 10.813], [2.669, 10.062, 6.17], [9.579, 4.55, 13.942], [9.507, 0.617, 8.292], [7.537, 9.067, 8.925], [5.611, 6.534, 8.39], [2.092, 7.518, 6.156], [8.942, 9.605, 8.397], [4.738, 3.371, 6.522], [0.307, 0.806, 12.209], [9.776, 1.082, 9.822], [7.131, 2.637, 8.059], [1.788, 3.089, 7.582], [10.041, 5.354, 12.586], [5.706, 2.26, 7.293], [6.842, 6.506, 6.16], [5.758, 5.971, 13.584], [8.89, 3.641, 11.204], [0.63, 1.341, 10.689], [4.824, 6.324, 12.324], [5.513, 7.175, 11.083], [4.279, 5.009, 11.566], [2.027, 8.402, 10.834], [4.18, 10.01, 10.237], [1.813, 0.451, 10.033], [0.783, 10.266, 13.432], [0.01, 4.464, 11.186], [1.808, 2.898, 5.944], [3.081, 8.616, 6.804], [9.542, 2.448, 16.6], [2.054, 9.022, 23.692], [9.288, 2.579, 19.328], [5.554, 9.02, 23.688], [8.267, 9.631, 16.557], [0.328, 6.547, 19.511], [7.133, 1.054, 17.705], [3.805, 2.623, 23.254], [1.804, 2.5, 18.876], [3.689, 1.459, 19.41], [2.139, 2.626, 16.16], [6.948, 3.461, 19.147], [3.807, 4.092, 21.863], [7.306, 4.091, 21.872], [5.641, 4.632, 18.06], [2.063, 6.579, 23.636], [7.144, 8.616, 18.731], [0.304, 4.095, 21.875], [7.304, 2.618, 23.258], [2.121, 0.274, 20.082], [5.545, 0.514, 19.875], [9.054, 6.578, 23.643], [3.561, 6.983, 19.594], [0.367, 1.247, 19.486], [1.837, 7.861, 19.565], [0.061, 0.116, 17.942], [2.072, 5.328, 19.948], [2.058, 3.771, 23.684], [7.308, 1.366, 21.672], [6.393, 4.493, 14.917], [3.813, 6.62, 21.678], [0.297, 1.369, 21.677], [0.203, 5.022, 17.886], [5.557, 5.21, 22.16], [0.302, 9.341, 21.878], [7.307, 6.619, 21.681], [0.342, 0.512, 14.772], [3.803, 9.34, 21.871], [9.052, 3.77, 23.692], [8.752, 4.061, 18.049], [2.541, 4.105, 17.868], [3.806, 7.872, 23.265], [9.221, 9.207, 18.28], [0.304, 7.874, 23.271], [9.054, 5.21, 22.168], [4.408, 8.392, 18.341], [5.556, 1.326, 23.624], [7.305, 7.871, 23.268], [3.803, 1.366, 21.672], [8.956, 0.122, 19.998], [7.307, 9.338, 21.874], [5.556, 6.576, 23.637], [0.48, 6.411, 16.215], [0.303, 2.622, 23.262], [4.168, 0.936, 17.425], [5.555, 10.454, 22.155], [0.306, 6.621, 21.686], [9.052, 9.022, 23.696], [2.053, 10.458, 22.161], [5.552, 3.768, 23.684], [7.512, 6.84, 19.642], [10.417, 7.648, 17.633], [3.258, 2.725, 12.301], [9.06, 5.329, 20.026], [2.053, 1.33, 23.628], [9.053, 10.458, 22.162], [7.414, 1.59, 19.597], [2.058, 5.211, 22.162], [4.31, 3.719, 16.738], [9.051, 1.328, 23.635], [1.587, 7.396, 14.851], [5.601, 5.881, 19.904], [10.432, 3.175, 13.986], [3.772, 5.82, 18.0], [4.92, 2.217, 12.851], [8.324, 1.817, 12.863], [4.192, 3.367, 19.137], [7.774, 1.169, 14.59], [2.151, 5.348, 16.19], [7.159, 3.806, 16.638], [9.573, 5.573, 15.175], [4.307, 8.908, 15.201], [9.282, 7.872, 19.872], [1.394, 7.359, 12.601], [0.525, 2.199, 15.491], [4.905, 9.353, 12.62], [3.81, 6.75, 15.568], [3.939, 2.094, 15.854], [5.631, 5.947, 16.198], [5.707, 9.722, 17.532], [8.434, 0.955, 16.335], [8.067, 4.0, 13.903], [4.186, 0.877, 14.313], [7.568, 5.782, 18.004]]}, "structure_after_r2SCAN": {"cell_angstrom": [10.5, 10.5, 29.0], "elements": "O Si O Si O O Si Si O Si O Si O O O O Si O O O O Si Si O O O Si O O O O O Si O O O O Si O O O O Si O O Si Si Si O O O Si O O Si O O O O O O Si Si O O O O O Si Si Si Si O O O O O Hf O Hf O Hf O O O O Hf O O O Hf O O O Hf Hf O O O O O Hf O O O Hf O O O O O Hf Hf Hf Hf Hf Hf O O Hf O O O O Hf Hf O Hf O O Hf O Hf O O O O Hf Hf Hf O O O O O O Ga Ce O O O O O O O Ce Ga O Ce Ga O Ce Ga O O O", "tags": "1100011110000011101010000110011010101000100101000000110010011111111111001212111211112212122112111112212212221221121221222122121222221111221212111111111111111111111111", "positions_angstrom": [[2.441, 9.777, 13.263], [7.383, 3.795, 10.733], [5.775, 4.204, 5.565], [0.482, 7.724, 6.208], [7.397, 4.171, 7.575], [2.998, 3.491, 9.846], [5.471, 10.13, 11.131], [4.01, 9.847, 13.796], [7.083, 5.215, 10.146], [7.151, 4.893, 6.128], [1.87, 5.605, 8.444], [2.647, 4.184, 8.454], [4.549, 8.046, 6.466], [10.038, 4.964, 7.44], [5.965, 1.04, 11.778], [6.082, 2.446, 14.382], [6.488, 6.627, 9.778], [0.224, 9.252, 5.664], [7.774, 7.575, 9.524], [6.677, 8.81, 7.579], [7.017, 2.638, 9.655], [1.114, 0.074, 6.116], [10.056, 5.0, 5.808], [2.691, 8.866, 8.369], [0.391, 0.531, 7.485], [1.717, 5.041, 11.559], [3.054, 4.127, 11.326], [0.072, 7.45, 7.784], [1.223, 1.496, 5.335], [10.269, 5.606, 9.953], [0.055, 8.968, 13.138], [8.544, 4.627, 5.304], [2.67, 9.598, 9.832], [0.797, 4.043, 5.328], [6.551, 3.429, 12.06], [3.434, 2.932, 5.62], [6.767, 9.826, 10.153], [5.918, 7.465, 7.097], [4.088, 4.281, 7.719], [10.306, 6.548, 5.326], [3.668, 7.02, 12.961], [8.363, 1.619, 7.67], [0.286, 5.98, 8.464], [0.721, 2.983, 10.795], [2.669, 10.062, 6.17], [9.896, 4.515, 13.929], [9.507, 0.617, 8.292], [7.537, 9.067, 8.925], [5.611, 6.534, 8.39], [2.092, 7.518, 6.156], [8.942, 9.605, 8.397], [4.738, 3.371, 6.522], [0.37, 0.874, 12.234], [9.789, 1.07, 9.829], [7.131, 2.637, 8.059], [1.788, 3.089, 7.582], [10.097, 5.373, 12.547], [5.706, 2.26, 7.293], [6.842, 6.506, 6.16], [5.72, 5.706, 13.474], [8.947, 3.642, 11.166], [0.635, 1.372, 10.692], [4.892, 6.296, 12.198], [5.716, 7.202, 11.104], [4.317, 5.14, 11.231], [2.05, 8.483, 10.815], [4.2, 10.064, 10.149], [1.836, 0.512, 10.02], [0.874, 10.321, 13.417], [0.044, 4.485, 11.153], [1.808, 2.898, 5.944], [3.081, 8.616, 6.804], [10.115, 2.586, 16.413], [2.71, 9.062, 23.464], [9.922, 2.653, 19.134], [6.21, 9.06, 23.46], [8.966, 9.48, 16.343], [0.965, 6.614, 19.325], [8.003, 0.951, 17.537], [4.461, 2.663, 23.026], [2.422, 2.613, 18.768], [4.307, 1.536, 19.178], [2.731, 2.717, 16.106], [7.543, 3.491, 18.902], [4.463, 4.132, 21.635], [7.962, 4.131, 21.644], [6.246, 4.748, 17.821], [2.719, 6.619, 23.408], [7.804, 8.685, 18.589], [0.96, 4.135, 21.647], [7.959, 2.658, 23.03], [2.759, 0.331, 19.814], [6.19, 0.614, 19.612], [9.709, 6.618, 23.415], [4.23, 7.092, 19.378], [0.991, 1.324, 19.272], [2.487, 7.909, 19.398], [0.552, 0.282, 17.638], [2.709, 5.358, 19.697], [2.714, 3.811, 23.456], [7.964, 1.406, 21.444], [6.668, 4.39, 14.852], [4.468, 6.66, 21.45], [0.952, 1.409, 21.449], [0.81, 5.051, 17.738], [6.213, 5.25, 21.932], [0.958, 9.381, 21.65], [7.963, 6.659, 21.453], [0.701, 0.631, 14.822], [4.459, 9.38, 21.643], [9.708, 3.81, 23.464], [9.334, 4.084, 17.806], [3.039, 4.266, 17.736], [4.461, 7.912, 23.036], [9.82, 9.257, 18.131], [0.96, 7.914, 23.043], [9.71, 5.25, 21.94], [5.128, 8.553, 18.31], [6.211, 1.366, 23.396], [7.96, 7.911, 23.04], [4.459, 1.406, 21.444], [9.65, 0.175, 19.808], [7.962, 9.378, 21.646], [6.212, 6.616, 23.409], [0.872, 6.419, 16.059], [0.958, 2.662, 23.034], [4.832, 1.012, 17.227], [6.211, 10.494, 21.927], [0.962, 6.661, 21.458], [9.708, 9.062, 23.468], [2.708, 10.498, 21.933], [6.208, 3.808, 23.456], [8.161, 6.872, 19.435], [11.06, 7.714, 17.486], [3.398, 3.012, 12.445], [9.684, 5.39, 19.816], [2.708, 1.37, 23.4], [9.708, 10.498, 21.934], [8.078, 1.655, 19.383], [2.713, 5.251, 21.934], [5.002, 3.967, 16.131], [9.706, 1.368, 23.407], [1.769, 7.405, 14.663], [6.229, 5.925, 19.663], [11.061, 3.422, 13.922], [4.358, 5.94, 17.745], [4.991, 2.243, 12.793], [8.099, 1.828, 12.858], [4.784, 3.454, 18.665], [8.447, 0.937, 14.497], [2.616, 5.439, 16.015], [7.668, 3.881, 16.467], [9.861, 5.532, 15.179], [4.436, 8.931, 15.063], [9.917, 7.922, 19.703], [1.453, 7.396, 12.548], [1.13, 2.401, 15.335], [4.984, 9.419, 12.535], [4.284, 6.723, 15.354], [4.499, 2.106, 15.734], [6.225, 6.128, 15.966], [6.444, 9.796, 17.349], [9.439, 0.796, 16.147], [8.418, 3.84, 13.876], [4.132, 0.933, 14.164], [8.206, 5.854, 17.779]]}, "run_times": ["melt and quench of 2 cells with the learned potential PET-MAD, 64 runs (166 atoms): 2,570 to 5,156 s each on 4 vCPUs (AMD EPYC, Intel Xeon).", "r²SCAN relaxation, 128 runs (166 atoms): 388 to 4,850 s each on 16 vCPUs (AMD EPYC, Intel Xeon).", "HSE06 single point, 4 runs (166 atoms): 879 to 1,239 s each on 16 vCPUs (AMD EPYC, Intel Xeon)."]}